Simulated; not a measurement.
{"material": "amorphous SiO₂/largely crystalline HfO₂ with an oxide layer of Mo, at 3.6×10¹⁴ cations/cm²", "family": "thinner and thicker dipole layers between amorphous silica and largely crystalline hafnia", "design": {"dopant": "Mo", "codopant": null, "share": 50, "cations": 4}, "added_cations_1e14_per_cm2": {"Mo": 3.63}, "method": "Learned potentials made this structure. NEP89 quenched the two films, and PET-MAD relaxed them, and then, with every mass set to 25 u, melted the middle of the stack at 5000 K, held it at 3200 K for 4.5 ps, cooled it to 1400 K in 9 ps and then to 100 K, and relaxed it. r²SCAN at 500 eV (PAW, Γ point, dipole correction) then relaxed it for up to 12 steps, towards 0.12 eV/Å. Atoms tagged 0 stayed where the potentials put them, and those tagged 2 moved as one body. The undoped stacks' and crystalline oxides' values were calculated beforehand in the DFT code, with the same PAW files. A threshold shift is the vacuum step of a blank, which is the same stack with a layer of HfO₂, less this stack's. The blank's layer has as many cations as this one. What HSE06 adds to the blank is taken from a blank with eight. No cell was tested for whether bonds still join the silica to the hafnia.", "check_against_measurements": "At this dose the method failed its check. With La, Al and Y, mean shifts from the blank were 0.165 V off, where predicting no shift gives 0.166, though the three came out in the measured order. From the stack with no layer, which wasn't the check's zero, they were 0.05 V off. The measured values were interpolated or scaled from other doses, and the other elements and quantities are unchecked at this one. No measured shift was compared for Mo.", "limits": "There is no silicon channel, gate metal or fixed charge, and the layer was put at the interface by hand. The potentials have no explicit long-range electrostatics. PET-MAD's energies favour large dipoles more than r²SCAN's do, so it probably exaggerates differences between layers. The slab's free faces can set its gap. The melt's height is fixed by an assumed volume for each oxide, which the added thickness mostly repeats.", "note": "This is one small glass. Its step scatters from glass to glass by 0.6 to 1.2 V, depending on the layer, so only the mean of many is a prediction. A state's shares are as the DFT code divides it among the atoms, and another division would give other shares.", "zero_of_the_shifts": "The blank only adds HfO₂ to HfO₂, which should shift nothing, yet its vacuum step lies 0.21 ± 0.05 V from that of the stack with no layer, for an unknown cause. So the zero of these shifts is unsure by about that much, and those from the blank were mostly more negative than the measured ones. This layer's mean shift is negative from the blank and positive from the stack with no layer, so the calculation doesn't show which way it moves a threshold.", "r2SCAN": {"vacuum_step_hafnia_less_silica_eV": -1.445, "slab_gap_eV": 2.294, "highest_filled_state_shares": {"O": 0.95, "Si": 0.0, "Hf": 0.05, "Mo": 0.0}, "lowest_empty_state_shares": {"O": 0.37, "Si": 0.0, "Hf": 0.05, "Mo": 0.58}, "threshold_shift_V": -0.347, "largest_force_left_eV_per_angstrom": 0.101, "dopants": {"Mo": {"effective_coordination_number": 4.2, "oxygen_bond_angstrom": 1.81, "share_of_its_oxygens_on_Si": 0.16, "share_of_its_oxygens_on_Hf": 0.84}}, "Si_O_Si_bridges": 44, "oxygens_on_one_Si": 8, "O_O_bonds": 0}, "structure_from_the_learned_potentials": {"cell_angstrom": [10.5, 10.5, 29.0], "elements": "O Si O O O O O O O O O O O Si Si Si O O Si Si O O O O Si Si O Si Si O Si O Si O O O O Si O Si Si O O O Si O O O O O Si O O O O O O O Si O Si O Si O O Si Si Si Si O O O O Hf O O O Hf O O O Hf O O Hf O O Hf Hf O O Hf O O O O Hf O O O O Hf Hf O Hf O Hf Hf O Hf O O O Hf O O Hf O O Hf O O O Hf Hf O Hf O O O O Hf Hf O O Hf O O O O O Hf O O O O O O O Mo Mo O Mo O O O O O O Mo", "tags": "1001100011101111001100100000111001101100011111010110100111100001110011001211212221112211222111111221212222212112122211212211211122122112211122211111111111111111", "positions_angstrom": [[7.535, 8.797, 12.21], [8.002, 7.991, 6.216], [7.133, 3.147, 7.587], [7.85, 6.587, 9.65], [0.73, 4.469, 9.709], [8.863, 3.274, 5.679], [6.727, 7.056, 5.829], [1.797, 2.548, 8.666], [9.487, 6.968, 12.383], [3.939, 5.372, 12.629], [2.042, 6.286, 11.061], [3.029, 1.208, 6.752], [10.025, 9.505, 12.63], [6.353, 9.861, 11.932], [9.776, 2.9, 12.214], [2.611, 6.341, 12.588], [7.755, 9.486, 5.554], [6.931, 1.698, 5.33], [4.623, 4.492, 11.423], [2.521, 10.105, 15.881], [6.109, 5.636, 7.962], [7.339, 0.576, 7.69], [10.24, 2.385, 10.72], [2.779, 5.827, 8.568], [5.842, 5.8, 6.375], [6.678, 1.872, 8.457], [9.803, 2.257, 8.135], [6.895, 0.259, 6.132], [4.718, 9.058, 9.654], [1.326, 6.084, 13.555], [10.242, 5.872, 13.302], [10.271, 7.116, 8.347], [10.006, 3.238, 6.816], [3.089, 7.808, 13.028], [5.471, 3.193, 11.909], [5.298, 10.439, 6.134], [5.723, 5.371, 10.606], [6.808, 2.313, 11.598], [10.113, 4.796, 7.262], [2.876, 5.554, 6.968], [8.895, 7.682, 9.006], [7.021, 2.115, 9.999], [8.15, 2.931, 12.222], [5.926, 9.894, 10.364], [9.1, 8.459, 11.866], [0.038, 1.904, 13.19], [8.03, 8.326, 7.801], [3.365, 4.113, 10.456], [1.516, 6.285, 6.383], [5.084, 9.38, 12.861], [3.496, 9.208, 12.351], [4.183, 9.732, 8.3], [6.689, 0.875, 12.329], [0.881, 2.665, 6.167], [4.234, 6.1, 6.244], [9.306, 8.614, 10.255], [4.136, 7.894, 16.476], [3.527, 9.005, 10.738], [2.2, 5.143, 9.921], [3.01, 3.944, 6.774], [10.464, 6.344, 6.923], [6.355, 4.455, 5.56], [4.367, 0.51, 7.338], [10.101, 4.435, 12.617], [2.477, 10.382, 12.705], [6.265, 6.303, 9.413], [2.219, 2.569, 7.086], [7.271, 3.165, 5.974], [0.347, 2.9, 9.337], [5.328, 7.611, 9.361], [9.401, 7.14, 5.917], [5.075, 1.674, 8.24], [6.932, 5.241, 15.443], [9.129, 10.029, 23.242], [5.595, 1.922, 18.093], [0.362, 7.069, 20.053], [5.628, 8.566, 21.849], [9.15, 5.979, 19.533], [2.128, 0.789, 21.662], [2.129, 3.314, 21.85], [7.379, 0.823, 23.618], [5.591, 9.121, 15.654], [2.364, 3.483, 13.815], [7.37, 9.907, 19.74], [7.378, 7.447, 22.138], [3.877, 6.074, 23.61], [3.921, 9.738, 19.538], [0.522, 3.166, 18.254], [2.129, 10.031, 23.243], [3.88, 8.881, 23.67], [9.127, 0.783, 21.659], [5.628, 0.552, 19.526], [7.541, 2.357, 16.227], [3.922, 4.653, 19.914], [9.782, 0.734, 15.294], [9.221, 2.098, 18.088], [7.268, 3.191, 18.257], [3.879, 0.823, 23.613], [2.129, 8.564, 21.851], [2.653, 9.878, 17.501], [5.629, 6.04, 21.657], [2.033, 5.874, 19.588], [3.878, 2.198, 22.143], [9.128, 3.309, 21.854], [5.629, 4.783, 23.239], [7.376, 3.633, 23.668], [3.877, 7.45, 22.14], [3.9, 3.264, 18.411], [7.378, 8.881, 23.665], [2.069, 0.461, 19.47], [3.888, 1.84, 19.997], [0.38, 3.63, 23.668], [4.013, 10.175, 15.259], [5.63, 10.032, 23.242], [9.13, 8.56, 21.85], [0.376, 6.071, 23.618], [9.199, 0.589, 19.528], [2.257, 7.351, 18.114], [9.132, 6.033, 21.657], [0.74, 0.094, 13.668], [2.123, 6.038, 21.66], [3.879, 3.633, 23.668], [3.779, 7.159, 19.98], [7.343, 8.439, 18.322], [0.378, 7.444, 22.144], [0.343, 10.004, 19.366], [5.65, 5.723, 19.611], [3.7, 3.307, 16.257], [0.379, 8.88, 23.67], [7.378, 6.074, 23.61], [8.856, 7.147, 17.849], [2.128, 4.782, 23.241], [7.377, 2.196, 22.144], [2.196, 4.467, 18.151], [7.346, 1.951, 19.95], [0.379, 2.195, 22.142], [5.628, 3.315, 21.848], [1.957, 1.11, 15.351], [7.484, 4.676, 19.699], [0.433, 1.942, 20.011], [5.631, 0.789, 21.661], [9.129, 4.781, 23.242], [0.376, 0.821, 23.614], [7.153, 10.342, 15.083], [7.186, 7.727, 16.134], [2.136, 1.923, 18.072], [8.642, 4.747, 17.37], [5.768, 9.708, 17.554], [9.51, 6.033, 14.813], [3.778, 8.249, 18.224], [8.283, 0.76, 16.12], [5.562, 7.352, 18.397], [2.202, 2.952, 15.398], [0.152, 4.63, 19.535], [8.531, 10.142, 17.573], [1.392, 9.278, 15.121], [0.68, 3.532, 16.161], [7.447, 7.221, 20.021], [5.612, 4.428, 18.018], [8.213, 6.066, 16.123]]}, "structure_after_r2SCAN": {"cell_angstrom": [10.5, 10.5, 29.0], "elements": "O Si O O O O O O O O O O O Si Si Si O O Si Si O O O O Si Si O Si Si O Si O Si O O O O Si O Si Si O O O Si O O O O O Si O O O O O O O Si O Si O Si O O Si Si Si Si O O O O Hf O O O Hf O O O Hf O O Hf O O Hf Hf O O Hf O O O O Hf O O O O Hf Hf O Hf O Hf Hf O Hf O O O Hf O O Hf O O Hf O O O Hf Hf O Hf O O O O Hf Hf O O Hf O O O O O Hf O O O O O O O Mo Mo O Mo O O O O O O Mo", "tags": "1001100011101111001100100000111001101100011111010110100111100001110011001211212221112211222111111221212222212112122211212211211122122112211122211111111111111111", "positions_angstrom": [[7.554, 8.776, 12.203], [8.002, 7.991, 6.216], [7.133, 3.147, 7.587], [7.856, 6.585, 9.653], [0.741, 4.462, 9.713], [8.863, 3.274, 5.679], [6.727, 7.056, 5.829], [1.797, 2.548, 8.666], [9.509, 6.939, 12.366], [3.969, 5.357, 12.625], [2.078, 6.282, 11.054], [3.029, 1.208, 6.752], [10.051, 9.471, 12.603], [6.387, 9.857, 11.908], [9.804, 2.886, 12.208], [2.651, 6.334, 12.577], [7.755, 9.486, 5.554], [6.931, 1.698, 5.33], [4.644, 4.476, 11.416], [2.527, 9.963, 15.826], [6.109, 5.636, 7.962], [7.339, 0.576, 7.69], [10.268, 2.362, 10.721], [2.779, 5.827, 8.568], [5.842, 5.8, 6.375], [6.678, 1.872, 8.457], [9.803, 2.257, 8.135], [6.895, 0.259, 6.132], [4.739, 9.056, 9.644], [1.364, 6.084, 13.541], [10.285, 5.85, 13.281], [10.271, 7.116, 8.347], [10.006, 3.238, 6.816], [3.151, 7.797, 13.012], [5.491, 3.177, 11.909], [5.298, 10.439, 6.134], [5.738, 5.354, 10.598], [6.838, 2.312, 11.593], [10.113, 4.796, 7.262], [2.876, 5.554, 6.968], [8.895, 7.682, 9.006], [7.035, 2.121, 9.993], [8.177, 2.946, 12.212], [5.956, 9.892, 10.342], [9.113, 8.429, 11.854], [0.046, 1.876, 13.191], [8.03, 8.326, 7.801], [3.38, 4.1, 10.453], [1.516, 6.285, 6.383], [5.114, 9.392, 12.829], [3.532, 9.204, 12.334], [4.183, 9.732, 8.3], [6.744, 0.864, 12.309], [0.881, 2.665, 6.167], [4.234, 6.1, 6.244], [9.309, 8.614, 10.25], [4.168, 7.738, 16.413], [3.549, 9.01, 10.725], [2.216, 5.13, 9.918], [3.01, 3.944, 6.774], [10.464, 6.344, 6.923], [6.355, 4.455, 5.56], [4.367, 0.51, 7.338], [10.163, 4.413, 12.599], [2.501, 10.37, 12.691], [6.272, 6.297, 9.41], [2.219, 2.569, 7.086], [7.271, 3.165, 5.974], [0.351, 2.893, 9.336], [5.337, 7.605, 9.36], [9.401, 7.14, 5.917], [5.075, 1.674, 8.24], [6.986, 5.091, 15.321], [9.132, 9.789, 23.163], [5.603, 1.742, 18.017], [0.359, 6.852, 19.97], [5.631, 8.325, 21.769], [9.141, 5.769, 19.445], [2.132, 0.548, 21.583], [2.132, 3.074, 21.771], [7.382, 0.582, 23.538], [5.625, 9.003, 15.624], [2.393, 3.414, 13.747], [7.383, 9.696, 19.696], [7.381, 7.207, 22.059], [3.88, 5.833, 23.53], [3.923, 9.51, 19.462], [0.53, 2.961, 18.164], [2.132, 9.79, 23.164], [3.883, 8.641, 23.59], [9.13, 0.543, 21.58], [5.638, 0.343, 19.43], [7.556, 2.225, 16.155], [3.931, 4.434, 19.839], [9.828, 0.612, 15.259], [9.229, 1.878, 17.965], [7.266, 3.014, 18.173], [3.882, 0.583, 23.534], [2.132, 8.323, 21.772], [2.637, 9.684, 17.44], [5.632, 5.799, 21.578], [2.02, 5.668, 19.513], [3.881, 1.958, 22.063], [9.131, 3.068, 21.774], [5.632, 4.542, 23.159], [7.378, 3.393, 23.589], [3.88, 7.209, 22.061], [3.908, 3.068, 18.336], [7.38, 8.641, 23.586], [2.074, 0.258, 19.396], [3.895, 1.614, 19.913], [0.383, 3.39, 23.589], [4.03, 10.027, 15.239], [5.632, 9.792, 23.163], [9.133, 8.32, 21.771], [0.379, 5.831, 23.539], [9.203, 0.378, 19.449], [2.273, 7.12, 18.013], [9.135, 5.792, 21.578], [0.758, 0.052, 13.63], [2.126, 5.797, 21.58], [3.882, 3.392, 23.589], [3.771, 6.939, 19.899], [7.349, 8.254, 18.264], [0.381, 7.203, 22.064], [0.352, 9.798, 19.317], [5.642, 5.531, 19.532], [3.71, 3.193, 16.179], [0.382, 8.64, 23.59], [7.381, 5.834, 23.53], [8.866, 6.98, 17.776], [2.131, 4.541, 23.162], [7.38, 1.955, 22.064], [2.194, 4.258, 18.096], [7.367, 1.738, 19.852], [0.382, 1.955, 22.063], [5.631, 3.075, 21.768], [2.015, 0.995, 15.308], [7.481, 4.47, 19.629], [0.428, 1.737, 19.923], [5.634, 0.549, 21.582], [9.132, 4.54, 23.163], [0.379, 0.58, 23.534], [7.212, 10.202, 15.083], [7.16, 7.559, 16.094], [2.145, 1.726, 18.0], [8.641, 4.588, 17.301], [5.802, 9.571, 17.517], [9.56, 5.968, 14.786], [3.76, 8.046, 18.147], [8.338, 0.64, 16.106], [5.548, 7.197, 18.362], [2.222, 2.839, 15.315], [0.136, 4.418, 19.438], [8.55, 9.955, 17.52], [1.388, 9.173, 15.044], [0.697, 3.392, 16.093], [7.449, 7.006, 19.942], [5.619, 4.255, 17.938], [8.232, 5.919, 16.059]]}, "run_times": ["melt and quench of 2 cells with the learned potential PET-MAD, 64 runs (160 atoms): 2,015 to 5,347 s each on 4 vCPUs (AMD EPYC, Intel Xeon).", "r²SCAN relaxation, 128 runs (160 atoms): 120 to 696 s each on 16 vCPUs (AMD EPYC, Intel Xeon).", "HSE06 single point, 4 runs (160 atoms): 704 to 788 s each on 16 vCPUs (AMD EPYC, Intel Xeon)."]}